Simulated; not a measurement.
{"material": "amorphous SiO₂/largely crystalline HfO₂ with an oxide layer of Sc", "family": "dipole layers between amorphous silica and largely crystalline hafnia", "design": {"dopant": "Sc", "codopant": null, "share": 50}, "added_cations_1e14_per_cm2": {"Sc": 7.26}, "method": "Learned potentials made this structure. NEP89 quenched the two films, and PET-MAD relaxed them, and then, with every mass set to 25 u, melted the middle of the stack at 5000 K, held it at 3200 K for 4.5 ps, cooled it to 1400 K in 9 ps and then to 100 K, and relaxed it. r²SCAN at 500 eV (PAW, Γ point, dipole correction) then relaxed it for up to 12 steps, towards 0.12 eV/Å. Atoms tagged 0 stayed where the potentials put them, and those tagged 2 moved as one body. The undoped stacks' and crystalline oxides' values were calculated beforehand in the DFT code, with the same PAW files. A threshold shift is the vacuum step of a blank, which is the same stack with a layer of HfO₂, less this stack's.", "check_against_measurements": "This method missed its check: for six elements, differences between mean shifts were 0.32 V off, where 0.25 was allowed and predicting no change gives 0.44. That supports a large change's direction, and not its size. The other quantities are unchecked. Measured with Sc alone, in other stacks: −0.05 V for a whole film of its oxide, with fixed charge taken out (Adachi et al., ECS Transactions 11(4), 157, 2007).", "limits": "There is no silicon channel, gate metal or fixed charge, and the layer was put at the interface by hand. The potentials have no explicit long-range electrostatics. PET-MAD's energies favour large dipoles more than r²SCAN's do, so it probably exaggerates differences between layers. The slab's free faces can set its gap. The melt's height is fixed by an assumed volume for each oxide, which the added thickness mostly repeats.", "note": "This is one small glass. Its step scatters from glass to glass by 0.6 to 1.2 V, depending on the layer, so only the mean of many is a prediction. A state's shares are as the DFT code divides it among the atoms, and another division would give other shares.", "zero_of_the_shifts": "The blank only adds HfO₂ to HfO₂, which should shift nothing, yet its vacuum step lies 0.26 ± 0.05 V from that of the stack with no layer, for an unknown cause. So the zero of these shifts is unsure by about that much, and those from the blank were mostly more negative than the measured ones. This layer's mean shift is negative from the blank and positive from the stack with no layer, so the calculation doesn't show which way it moves a threshold.", "threshold_shift_of_all_cells_V": {"mean": -0.062, "standard_error": 0.065, "cells": 127, "mean_from_the_stack_with_no_layer": 0.209}, "r2SCAN": {"vacuum_step_hafnia_less_silica_eV": -1.098, "slab_gap_eV": 4.034, "highest_filled_state_shares": {"O": 0.95, "Si": 0.0, "Hf": 0.03, "Sc": 0.02}, "lowest_empty_state_shares": {"O": 0.27, "Si": 0.0, "Hf": 0.09, "Sc": 0.64}, "threshold_shift_V": -0.298, "largest_force_left_eV_per_angstrom": 0.078, "dopants": {"Sc": {"effective_coordination_number": 4.45, "oxygen_bond_angstrom": 2.054, "share_of_its_oxygens_on_Si": 0.48, "share_of_its_oxygens_on_Hf": 0.48}}, "Si_O_Si_bridges": 40, "oxygens_on_one_Si": 16, "O_O_bonds": 0}, "structure_from_the_learned_potentials": {"cell_angstrom": [10.5, 10.5, 29.0], "elements": "O O Si O Si O O O O O Si Si O O O O O O O Si O O Si O O O O O Si O O O O Si O Si O Si O O Si O O O Si O O O Si O Si Si Si Si Si O O O O O O O O O Si Si Si Si O Si O Si O O O Hf O O O O O O O Hf Hf O O O O O Hf Hf O O O O O O Hf Hf O O Hf O Hf O O Hf Hf O Hf Hf O O Hf O Hf O O Hf O O O O O O Hf O Hf O O Hf O O O Hf O Hf Hf O O Hf Hf O O O Sc O O O Sc O Sc O Sc Sc O Sc O O O O Sc Sc", "tags": "11101100100001111100010011001010101110101001101101000000001100000111111121221212111222211121221111211111122112211222122221212222112211121122211211111111111111111111", "positions_angstrom": [[6.519, 1.764, 16.196], [10.122, 4.27, 9.435], [2.444, 0.46, 9.508], [2.556, 7.418, 8.804], [2.844, 2.42, 11.648], [4.741, 8.022, 13.407], [2.048, 0.667, 7.977], [3.734, 3.728, 6.043], [1.577, 9.66, 9.849], [0.396, 8.59, 7.759], [4.088, 7.032, 8.454], [5.14, 9.681, 6.925], [4.251, 5.845, 7.366], [3.162, 4.066, 11.798], [6.533, 8.743, 10.25], [4.668, 10.309, 12.279], [0.518, 7.564, 10.433], [1.76, 6.253, 12.237], [7.866, 5.01, 7.654], [4.957, 4.532, 6.728], [5.914, 10.472, 8.126], [8.314, 10.496, 9.295], [1.022, 4.642, 8.617], [4.654, 8.32, 7.664], [8.76, 10.358, 15.285], [10.416, 8.464, 16.042], [7.579, 8.41, 7.955], [7.849, 2.363, 8.394], [3.728, 9.261, 13.137], [9.134, 9.117, 5.883], [0.679, 0.546, 15.75], [1.551, 3.405, 7.705], [6.864, 4.374, 9.99], [1.189, 8.236, 9.108], [9.159, 2.097, 16.858], [1.161, 7.76, 11.971], [7.376, 7.348, 13.972], [7.139, 3.821, 8.474], [5.388, 7.325, 15.793], [9.204, 5.132, 5.511], [1.824, 4.922, 11.385], [6.347, 9.361, 5.849], [3.873, 10.435, 6.252], [2.037, 5.087, 9.777], [9.025, 9.234, 16.458], [7.524, 7.031, 5.768], [9.667, 5.568, 14.525], [2.1, 1.833, 10.325], [2.306, 0.413, 6.393], [4.026, 0.202, 9.807], [7.704, 5.474, 6.106], [7.001, 9.549, 8.949], [0.225, 5.644, 5.899], [2.143, 3.384, 6.163], [7.676, 8.526, 6.33], [5.615, 3.677, 7.945], [6.231, 4.824, 5.699], [2.024, 1.841, 5.66], [4.857, 6.523, 9.756], [2.228, 1.764, 12.925], [0.423, 7.21, 5.443], [0.58, 5.734, 7.493], [1.295, 9.807, 5.728], [1.266, 4.502, 5.334], [0.193, 8.676, 6.168], [5.975, 8.108, 14.504], [9.68, 3.774, 10.953], [7.97, 1.487, 9.796], [0.664, 3.827, 11.693], [9.689, 1.199, 15.542], [6.542, 1.194, 10.612], [5.035, 0.691, 10.99], [9.254, 6.812, 21.831], [2.453, 7.376, 16.574], [7.504, 9.565, 23.604], [5.757, 8.276, 23.225], [4.008, 0.138, 20.002], [2.258, 4.292, 21.641], [6.085, 5.808, 18.0], [4.008, 1.882, 23.663], [1.515, 9.02, 18.328], [7.641, 4.318, 15.44], [7.668, 5.498, 19.966], [9.26, 3.033, 23.229], [0.506, 0.448, 22.13], [5.762, 4.284, 21.644], [0.51, 1.882, 23.658], [3.104, 0.164, 17.139], [0.4, 0.192, 19.984], [2.55, 2.397, 18.62], [9.255, 8.277, 23.223], [7.487, 1.338, 17.972], [4.001, 9.566, 23.599], [7.505, 7.124, 23.651], [4.009, 5.056, 20.019], [9.731, 7.654, 18.78], [3.982, 2.2, 15.456], [8.756, 4.708, 11.874], [7.506, 5.693, 22.125], [3.149, 3.459, 16.941], [7.624, 0.293, 19.924], [6.219, 5.878, 12.072], [5.608, 9.338, 19.462], [9.748, 2.403, 14.478], [2.295, 0.303, 19.017], [4.003, 7.126, 23.651], [4.006, 4.322, 23.596], [4.243, 6.608, 17.136], [2.026, 4.111, 19.649], [0.502, 9.567, 23.595], [4.004, 5.695, 22.125], [9.693, 4.024, 15.78], [5.941, 10.481, 17.866], [7.51, 1.88, 23.666], [4.007, 0.448, 22.137], [0.508, 4.323, 23.592], [7.897, 6.747, 18.208], [5.76, 9.535, 21.646], [2.257, 6.815, 21.827], [5.76, 3.03, 23.231], [2.259, 1.562, 21.842], [2.441, 8.743, 12.26], [5.756, 6.808, 21.834], [7.362, 8.257, 19.395], [2.254, 9.538, 21.641], [9.258, 4.287, 21.641], [2.259, 3.034, 23.227], [5.759, 1.559, 21.849], [5.827, 3.474, 15.416], [5.048, 3.249, 17.958], [9.257, 1.563, 21.845], [7.508, 0.445, 22.138], [0.579, 5.597, 19.91], [4.508, 7.968, 18.639], [6.061, 9.658, 14.928], [2.255, 8.278, 23.22], [7.584, 3.011, 19.105], [5.808, 4.367, 19.38], [0.505, 5.697, 22.119], [7.511, 4.321, 23.599], [9.25, 9.538, 21.644], [9.291, 4.128, 19.511], [9.281, 9.452, 19.619], [0.506, 7.127, 23.647], [8.913, 10.2, 17.761], [9.02, 2.269, 10.762], [2.087, 1.645, 14.808], [1.389, 3.346, 15.889], [8.05, 7.95, 16.52], [4.367, 4.805, 15.973], [7.636, 5.202, 13.442], [0.326, 3.014, 19.676], [1.91, 9.28, 16.236], [6.063, 3.693, 13.426], [1.1, 7.07, 18.216], [4.967, 0.326, 16.053], [10.468, 8.1, 12.967], [5.469, 4.149, 11.562], [2.432, 5.164, 17.924], [4.463, 2.182, 11.406], [3.177, 9.969, 14.539], [9.335, 5.067, 17.65], [9.399, 7.489, 14.44], [6.638, 6.74, 10.407]]}, "structure_after_r2SCAN": {"cell_angstrom": [10.5, 10.5, 29.0], "elements": "O O Si O Si O O O O O Si Si O O O O O O O Si O O Si O O O O O Si O O O O Si O Si O Si O O Si O O O Si O O O Si O Si Si Si Si Si O O O O O O O O O Si Si Si Si O Si O Si O O O Hf O O O O O O O Hf Hf O O O O O Hf Hf O O O O O O Hf Hf O O Hf O Hf O O Hf Hf O Hf Hf O O Hf O Hf O O Hf O O O O O O Hf O Hf O O Hf O O O Hf O Hf Hf O O Hf Hf O O O Sc O O O Sc O Sc O Sc Sc O Sc O O O O Sc Sc", "tags": "11101100100001111100010011001010101110101001101101000000001100000111111121221212111222211121221111211111122112211222122221212222112211121122211211111111111111111111", "positions_angstrom": [[6.932, 1.486, 16.17], [10.138, 4.252, 9.427], [2.451, 0.438, 9.504], [2.556, 7.418, 8.804], [2.888, 2.354, 11.648], [4.986, 7.876, 13.285], [2.048, 0.667, 7.977], [3.734, 3.728, 6.043], [1.557, 9.659, 9.854], [0.396, 8.59, 7.759], [4.088, 7.032, 8.454], [5.14, 9.681, 6.925], [4.251, 5.845, 7.366], [3.225, 3.985, 11.788], [6.531, 8.755, 10.257], [4.828, 10.195, 12.234], [0.567, 7.521, 10.431], [1.823, 6.168, 12.227], [7.866, 5.01, 7.654], [4.957, 4.532, 6.728], [5.914, 10.472, 8.126], [8.33, 10.478, 9.275], [1.022, 4.642, 8.617], [4.654, 8.32, 7.664], [9.097, 10.136, 15.259], [10.773, 8.224, 15.957], [7.579, 8.41, 7.955], [7.849, 2.363, 8.394], [3.928, 9.086, 13.032], [9.134, 9.117, 5.883], [1.012, 0.33, 15.719], [1.551, 3.405, 7.705], [6.886, 4.346, 9.999], [1.189, 8.236, 9.108], [9.543, 1.862, 16.848], [1.3, 7.692, 11.928], [7.618, 7.184, 13.871], [7.139, 3.821, 8.474], [5.666, 7.159, 15.681], [9.204, 5.132, 5.511], [1.898, 4.846, 11.366], [6.347, 9.361, 5.849], [3.873, 10.435, 6.252], [2.069, 5.055, 9.762], [9.405, 9.0, 16.403], [7.524, 7.031, 5.768], [9.936, 5.384, 14.468], [2.134, 1.813, 10.316], [2.306, 0.413, 6.393], [4.028, 0.148, 9.808], [7.704, 5.474, 6.106], [7.001, 9.549, 8.949], [0.225, 5.644, 5.899], [2.143, 3.384, 6.163], [7.676, 8.526, 6.33], [5.615, 3.677, 7.945], [6.231, 4.824, 5.699], [2.024, 1.841, 5.66], [4.852, 6.542, 9.764], [2.311, 1.656, 12.919], [0.423, 7.21, 5.443], [0.58, 5.734, 7.493], [1.295, 9.807, 5.728], [1.266, 4.502, 5.334], [0.193, 8.676, 6.168], [6.224, 7.949, 14.386], [9.75, 3.711, 10.933], [8.007, 1.47, 9.771], [0.734, 3.748, 11.662], [10.026, 0.982, 15.504], [6.569, 1.206, 10.578], [5.088, 0.617, 10.956], [9.7, 6.486, 21.766], [2.815, 7.118, 16.54], [7.95, 9.238, 23.54], [6.203, 7.949, 23.16], [4.437, -0.149, 19.928], [2.704, 3.966, 21.576], [6.498, 5.577, 17.904], [4.454, 1.556, 23.599], [1.887, 8.764, 18.28], [7.965, 4.118, 15.448], [8.099, 5.216, 19.879], [9.706, 2.707, 23.164], [0.952, 0.122, 22.066], [6.208, 3.957, 21.58], [0.956, 1.556, 23.593], [3.492, -0.133, 17.071], [0.839, -0.086, 19.932], [3.02, 2.145, 18.525], [9.701, 7.95, 23.159], [7.911, 1.061, 17.944], [4.447, 9.24, 23.534], [7.951, 6.798, 23.587], [4.454, 4.745, 19.943], [10.155, 7.368, 18.708], [4.347, 1.93, 15.429], [8.828, 4.634, 11.858], [7.952, 5.366, 22.06], [3.466, 3.25, 16.824], [8.076, 0.001, 19.877], [6.252, 5.703, 12.154], [6.032, 9.036, 19.41], [9.992, 2.189, 14.441], [2.721, 0.043, 18.951], [4.449, 6.8, 23.586], [4.452, 3.995, 23.532], [4.624, 6.358, 17.059], [2.464, 3.825, 19.591], [0.948, 9.241, 23.531], [4.45, 5.369, 22.06], [10.027, 3.817, 15.689], [6.373, 10.189, 17.829], [7.956, 1.554, 23.601], [4.452, 0.122, 22.072], [0.954, 3.996, 23.528], [8.325, 6.478, 18.132], [6.206, 9.208, 21.582], [2.703, 6.488, 21.762], [6.206, 2.704, 23.167], [2.705, 1.236, 21.778], [2.662, 8.585, 12.127], [6.202, 6.482, 21.77], [7.792, 7.978, 19.319], [2.699, 9.212, 21.576], [9.704, 3.961, 21.577], [2.705, 2.708, 23.162], [6.205, 1.233, 21.785], [6.196, 3.214, 15.491], [5.51, 3.057, 17.769], [9.703, 1.236, 21.78], [7.954, 0.119, 22.073], [1.008, 5.297, 19.862], [4.907, 7.694, 18.587], [6.348, 9.489, 14.805], [2.701, 7.952, 23.156], [7.989, 2.734, 19.068], [6.252, 4.106, 19.268], [0.951, 5.371, 22.054], [7.956, 3.994, 23.535], [9.696, 9.211, 21.58], [9.727, 3.832, 19.438], [9.728, 9.165, 19.558], [0.952, 6.8, 23.582], [9.345, 9.937, 17.72], [9.08, 2.217, 10.734], [2.482, 1.312, 14.767], [1.741, 3.095, 15.804], [8.418, 7.717, 16.445], [4.698, 4.588, 15.893], [7.782, 5.046, 13.467], [0.766, 2.726, 19.578], [2.236, 9.004, 16.189], [6.337, 3.484, 13.465], [1.534, 6.789, 18.201], [5.369, 0.103, 16.071], [10.672, 8.096, 12.969], [5.639, 3.938, 11.643], [2.833, 4.928, 17.888], [4.499, 2.078, 11.436], [3.367, 9.746, 14.439], [9.751, 4.806, 17.587], [9.65, 7.301, 14.384], [6.562, 6.73, 10.542]]}, "run_times": ["melt and quench of 2 cells with the learned potential PET-MAD, 64 runs (164 atoms): 3,988 to 5,623 s each on 4 vCPUs (AMD EPYC).", "r²SCAN relaxation, 127 runs (164 atoms): 100 to 1,087 s each on 16 vCPUs (AMD EPYC, Intel Xeon).", "HSE06 single point, 4 runs (164 atoms): 388 to 533 s each on 16 vCPUs (AMD EPYC)."]}